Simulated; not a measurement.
{"formula": "V7Cr", "space_group": "I4/mmm", "property": "surface energy and work function", "of": {"face": "(0 0 1)", "terminations": ["2 V, with 2 V at 1.52 Å and VCr at 2.97 Å beneath it as cut", "2 V, with VCr at 1.45 Å beneath it as cut"]}, "method": {"name": "r²SCAN on a slab", "program": "dft", "known_error": "In our r²SCAN tests on four faces of Fe and Ni, work functions were 0.25 to 1.0 eV too low, and Fe's mean surface energy matched measurement; other magnets' are untested."}, "notes": ["The slab was started in the crystal's magnetic order, and no other was tried at the face.", "The surface stress is rough: in our test on one face of a metal, it went from 0.8 to 1.9 N/m with the mesh and the thickness.", "The moments are sizes, for each element's outermost atoms, however deep those lie. Each is within a sphere whose radius is about 0.4 of its atom's shortest bond, so a change in that bond at the face changes the value by that alone.", "The cut breaks 62.8 V–V (2.58 to 3.04 Å) and 5.7 V–Cr (2.98 Å) bonds per nm², for the two new faces together.", "The slab's two sides differ, so its energy and stress are their means, and any pair of numbers is in the order of the terminations.", "The slab is bare and stoichiometric. A learned potential (PET-OMat) chose its cut and starting positions, from which r²SCAN relaxed it, with its middle held. A reconstruction may have been missed, and no other thickness was tried.", "The remaining notes are on the crystal's structure and ground state.", "r²SCAN puts the magnetic metals Cr, Fe and Co too low in energy beside many of their compounds, so one that has been made can seem unstable, most of all where that element is among its competing phases."], "caution": "Some of these results are doubtful; see the notes after them.", "values": {"mean_surface_energy_J_per_m2": 2.43, "work_function_eV": [3.9, 3.53], "mean_tensile_surface_stress_averaged_over_directions_N_per_m": 1.4, "outer_atoms_move_out_from_slab_middle_A": [{"V": -0.03}, {"V": -0.03}], "moment_within_spheres_of_topmost_atoms_μB": [{"V": 1.99}, {"V": 1.55}], "their_moment_within_spheres_in_the_crystal_μB": [{"V": 0.53}, {"V": 0.05}]}, "structure": {"cell": {"a": 4.186, "c": 11.874}, "sites": [["V", "2a", 0, 0, 0], ["V", "4e", 0, 0, 0.2489], ["V", "8g", 0, 0.5, 0.1218], ["Cr", "2b", 0, 0, 0.5]], "relaxed_in": "r²SCAN", "starting_structure": "a calculated one from the Alexandria database", "slab": {"atoms": 16, "thickness_A": 11.9, "surface_cell": {"a": 4.19, "b": 4.19, "gamma": 90.0}}}, "ground_state": {"method": "r²SCAN", "program": "dft", "energy_above_hull_meV_per_atom": 17, "magnetic_order": "antiferromagnetic", "kind_of_order_is_decided_in_this_method": false}, "notes_on_the_results": {"notes": ["Those differ slightly, which adds to the error of any difference between the runs, and can by itself fail a check.", "The remaining notes are on the crystal's structure and ground state.", "The magnetic order is undecided, since the lowest states are too close to rank with confidence. DFT often gives a metal weak moments that the real one lacks, so this one's may not be real."]}, "run_times": {"this_property": ["The learned potential PET-OMat, first guess at the structure, which DFT may not use (8 atoms): 8 s on 4 vCPUs (Intel Xeon).", "The learned potential PET-OMat, screening and relaxations of candidate slabs, 4 runs (at most 96 atoms): from 25 s (1 face) to 1.9 min (14 faces) on 16 vCPUs (AMD EPYC), summing to 3.7 min.", "r²SCAN relaxation in a fixed cell, 2 runs (spin-polarised, cell with vacuum): 63 s (16 atoms, 81 k-points, 6 steps) and 46 min (48 atoms, 30 k-points, 19 steps) on 16 vCPUs (Intel Xeon).", "r²SCAN single point, 8 runs (spin-polarised): from 51 s (16 atoms, 169 k-points, cell with vacuum) to 11 min (48 atoms, 63 k-points, cell with vacuum) on 16 vCPUs (Intel Xeon), summing to 31 min.", "r²SCAN relaxation in a fixed cell, with its SCF unconverged, 2 runs (spin-polarised, cell with vacuum): 14 min (24 atoms, 81 k-points) and 20 min (32 atoms, 49 k-points) on 16 vCPUs (Intel Xeon).", "r²SCAN relaxation in a fixed cell, 2 runs (spin-polarised, cell with vacuum): 64 min (24 atoms, 81 k-points, 6 steps) and 89 min (32 atoms, 49 k-points, 7 steps) on 32 vCPUs (Intel Xeon).", "Together these used 112 vCPU-hours.", "These runs were for 4 cuts of its faces together."]}}